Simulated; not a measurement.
{"formula": "KNa3Pa4O12", "space_group": "Im-3", "property": "Bader charges", "method": {"name": "r²SCAN, with Bader's analysis of the density", "program": "our DFT code", "known_error": "In our tests on over 100 crystals, our DFT code's and VASP's mean charges of an element differed by 0.01 e in the median, and by about 0.3 e at most, in perchlorates, where our DFT code's match a calculation with all the electrons."}, "notes": ["A Bader charge is not an oxidation state: in a salt it's usually smaller, and in an alloy it also counts how the atoms share the space.", "Our own script averages the atoms' charges, and gives any maximum of the density on a bond between two like atoms of a non-metal or metalloid to those atoms.", "The values leave out spin–orbit coupling.", "The remaining notes are on the crystal's structure and ground state.", "Few compounds of Pa have been made, so a missing competing phase is likelier than usual.", "Where empty 5f levels set the gap, that in r²SCAN can be far narrower than a hybrid functional's, and we haven't tested it against measurement.", "With spin–orbit coupling a gap in r²SCAN is usually too narrow, so it needn't be nearer the real one than the gap without."], "values": {"mean_charges_e": {"K": 0.84, "Na": 0.89, "Pa": 2.96, "O": -1.28}, "mean_basin_volumes_Å3": {"K": 17.2, "Na": 9.0, "Pa": 15.8, "O": 16.0}}, "structure": {"cell": {"a": 8.427}, "sites": [["K", "2a", 0, 0, 0], ["Na", "6b", 0, 0.5, 0.5], ["Pa", "8c", 0.25, 0.25, 0.25], ["O", "24g", 0, 0.1984, 0.2934]], "relaxed_in": "r²SCAN", "starting_structure": "a calculated one from the Alexandria database"}, "ground_state": {"method": "r²SCAN", "program": "our DFT code", "energy_above_hull_meV_per_atom": 7, "magnetic_order": "none"}, "run_times": {"this_property": ["Our DFT code, r²SCAN single point with Bader charges (20 atoms, 5×5×5 k-mesh): 54 s on 4 vCPUs (Intel Xeon)."]}}